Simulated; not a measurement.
{"formula": "La3PuO8", "space_group": "Cmcm", "property": "orbital make-up of the electronic states", "method": {"name": "r²SCAN+U (U = 1 eV on Pu), with Löwdin's projections of the states", "program": "dft", "known_error": "We haven't tested it with a U on an f shell, and without a U another choice of orbitals often changes a share by 10 to 60% of itself, and typically moves a centre by 0.1 eV, or by 0.3 for an early metal's d and 0.7 for a metal's p."}, "notes": ["The DFT code projects the states on free atoms' orbitals, made orthogonal by Löwdin's method, and our own script averages over energy, so counts and shares are approximate.", "A shell's centre is the mean energy of the middle 80% of its filled states, over all its element's atoms, and its marks are the means around their 10% and 90% points. Its count includes its share of the bonds, so a formally empty shell has one too.", "What a shell has below the lowest energy that is counted, as in the 2s bands of N, O and F, is left out, so its count can be short.", "Energies are from the valence-band top, and states are counted down to −12 eV. A shell may have gaps between its marks, so its centre is a mean and needn't be a level. Weight in a distant band can pull a mark far out, and the centre too.", "The U lowers the filled states of the shell that it acts on and raises the empty ones, so these figures depend on its size.", "In reality the 5f states of Pu are much changed by spin–orbit coupling and by correlation, which are left out, so their figures are only a rough guide.", "The shares of the highest filled and the lowest empty state are means over any states that are degenerate with them. Those within 0.3 eV can differ, since a flatter band nearby can outweigh that state.", "The rest of the states lies in shells that aren't named, such as most elements' outer s, or in no orbital, as between the atoms. Most metals' empty p shells aren't projected on, so their neighbours' counts and shares take in part of that weight.", "The d shells of La and Pu are wide enough to take in part of the neighbours' states, so their weight in the filled states can be too high.", "The f shell of La is empty in the free atom, so its count is mixed in from other states, and its weight in the filled states depends much on the projection.", "The remaining notes are on the crystal's structure and ground state.", "With spin–orbit coupling a gap in r²SCAN+U is usually too narrow, so it needn't be nearer the real one than the gap without.", "r²SCAN+U can choose the wrong magnetic order, or give one to a crystal that really has none."], "caution": "The crystal's structure or ground state is in some doubt; see the notes after the results.", "structure": {"cell": {"a": 8.907, "b": 12.458, "c": 6.418}, "sites": [["La", "4c", 0, 0.1027, 0.25], ["La", "8g", 0.218, 0.3921, 0.25], ["Pu", "4c", 0, 0.6852, 0.25], ["O", "4c", 0, 0.5262, 0.25], ["O", "4c", 0, 0.8429, 0.25], ["O", "8e", 0.1612, 0, 0], ["O", "8f", 0, 0.3067, 0.0576], ["O", "8g", 0.2275, 0.6942, 0.25]], "relaxed_in": "r²SCAN+U (U = 1 eV on Pu)", "starting_structure": "a guess, made by putting other elements into another crystal's structure, and relaxing or resizing it with learned potentials"}, "values": {"filled_shells": {"La 5d": {"electrons_per_atom": 1.1, "centre_eV": -2.09, "lower_mark_eV": -3.7, "upper_mark_eV": -0.7}, "La 4f": {"electrons_per_atom": 0.2, "centre_eV": -1.2, "lower_mark_eV": -2.9, "upper_mark_eV": -0.4}, "Pu 6d": {"electrons_per_atom": 1.6, "centre_eV": -3.46, "lower_mark_eV": -4.0, "upper_mark_eV": -2.3}, "Pu 5f": {"electrons_per_atom": 4.7, "centre_eV": -1.98, "lower_mark_eV": -3.2, "upper_mark_eV": -0.8}, "O 2p": {"electrons_per_atom": 4.6, "centre_eV": -1.85, "lower_mark_eV": -3.6, "upper_mark_eV": -0.4}}, "shares_within_0.3_eV_of_the_valence_band_top_percent": {"O 2p": 85, "Pu 5f": 5, "La 5d": 2, "La 4f": 2, "the rest": 6}, "shares_within_0.3_eV_of_the_conduction_band_bottom_percent": {"Pu 5f": 78, "O 2p": 17, "La 5d": 2, "La 4f": 1, "the rest": 2}, "shares_of_the_highest_filled_state_percent": {"O 2p": 84, "Pu 5f": 8, "La 5d": 2, "La 4f": 1, "the rest": 5}, "shares_of_the_lowest_empty_state_percent": {"Pu 5f": 80, "O 2p": 14, "La 5d": 4, "La 4f": 1, "the rest": 2}}, "ground_state": {"method": "r²SCAN+U", "program": "dft", "energy_above_hull_meV_per_atom": 31, "magnetic_order": "antiferromagnetic"}, "notes_on_the_results": {"notes": ["The remaining notes are on the crystal's structure and ground state.", "The ground state's moments on plutonium are the spins alone, without the orbital moments that spin–orbit coupling brings. The real moments on plutonium, and their order, may be quite different, or they may vanish.", "The electrons with a U may settle in several states, and this is the lowest that a search found in this cell.", "The ground state's band edges weren't searched for again with spin–orbit coupling, so its gap with that may be too wide."]}, "run_times": {"this_property": ["r²SCAN+U single point with density of states (48 atoms, 36 k-points, 288-point k-mesh for the density of states, spin-polarised): 23 min on 16 vCPUs (Intel Xeon)."]}}